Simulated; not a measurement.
{"formula": "Y8Ge3Te4S", "space_group": "R-3m", "property": "orbital make-up of the electronic states", "method": {"name": "r²SCAN+rVV10, with Löwdin's projections of the states", "program": "our DFT code", "known_error": "In our tests on 61 crystals, our DFT code and VASP agreed within 0.05 eV on a centre and 1 point on a share nine times in ten, but another choice of orbitals often changes a share by 10 to 60% of itself, and typically moves a centre by 0.1 eV, or by 0.3 for an early metal's d and 0.7 for a metal's p."}, "notes": ["Our DFT code projects the states on free atoms' orbitals, made orthogonal by Löwdin's method, and our own script averages over energy, so counts and shares are approximate.", "A shell's centre is the mean energy of the middle 80% of its filled states, over all its element's atoms, and its marks are the means around their 10% and 90% points. Its count includes its share of the bonds, so a formally empty shell has one too.", "Energies are from the Fermi level, and states are counted down to −17 eV. A shell may have gaps between its marks, so its centre is a mean and needn't be a level. Weight in a distant band can pull a mark far out, and the centre too.", "Densities of states are of both spins, and are converged to about 5%, except beside narrow peaks and in dips. Those at the Fermi level are averaged over about 0.1 eV, so beside a steep edge they take in its tail.", "The rest of the states lies in shells that aren't named, such as most elements' outer s, or in no orbital, as between the atoms. Most metals' empty p shells aren't projected on, so their neighbours' counts and shares take in part of that weight.", "The d shell of Y is wide enough to take in part of the neighbours' states, so its weight in the filled states and at the Fermi level can be too high.", "These states are calculated without spin–orbit coupling, which would split Te 5p."], "values": {"filled_shells": {"Y 4d": {"electrons_per_atom": 2.0, "centre_eV": -3.1, "lower_mark_eV": null, "upper_mark_eV": -0.8}, "Ge 4s": {"electrons_per_atom": 1.3, "centre_eV": -8.4, "lower_mark_eV": -8.7, "upper_mark_eV": -7.4}, "Ge 4p": {"electrons_per_atom": 3.3, "centre_eV": -1.95, "lower_mark_eV": -3.4, "upper_mark_eV": -1.2}, "Te 5s": {"electrons_per_atom": 1.6, "centre_eV": -12.35, "lower_mark_eV": -12.7, "upper_mark_eV": -11.8}, "Te 5p": {"electrons_per_atom": 4.6, "centre_eV": -3.98, "lower_mark_eV": -5.2, "upper_mark_eV": -2.6}, "S 3p": {"electrons_per_atom": 4.7, "centre_eV": -5.09, "lower_mark_eV": -5.6, "upper_mark_eV": -3.9}}, "states_at_the_fermi_level_per_eV_per_atom": 0.27, "mean_states_per_eV_per_atom_in_ranges_from_the_fermi_level": {"−1.5 to 0 eV": 0.25, "−0.3 to 0 eV": 0.22, "0 to 0.3 eV": 0.35, "0 to 1.5 eV": 0.45}, "shares_at_the_fermi_level_percent": {"Y 4d": 82, "Te 5p": 6, "Ge 4p": 6, "S 3p": 1, "the rest": 5}, "states_at_the_fermi_level_per_eV_per_atom_of_its_element": {"Y 4d": 0.44, "Ge 4s": 0.002, "Ge 4p": 0.082, "Te 5s": 0.002, "Te 5p": 0.062, "S 3p": 0.034}}, "structure": {"cell": {"a": 8.377, "c": 21.11}, "sites": [["Y", "6c", 0, 0, 0.2402], ["Y", "18h", 0.165, 0.835, 0.0941], ["Ge", "9d", 0.5, 0, 0.5], ["Te", "3a", 0, 0, 0], ["Te", "9e", 0.5, 0, 0], ["S", "3b", 0, 0, 0.5]], "relaxed_in": "r²SCAN+rVV10", "starting_structure": "a calculated one from the Alexandria database"}, "ground_state": {"method": "r²SCAN+rVV10", "program": "our DFT code", "energy_above_hull_meV_per_atom": 0, "magnetic_order": "none"}, "notes_on_the_results": {"notes": ["Part of Y 4d lies far down, among the s bands, which pull its lower mark down to −8.5 eV, so that isn't given as a value.", "Within 1.5 eV of the Fermi level the density of states, per eV and atom and averaged over about 0.1 eV, is highest (0.69) at the upper end of that range. Within 1.5 eV of the Fermi level it is lowest (0.066) at −0.75 eV."]}, "run_times": {"this_property": ["Our DFT code, r²SCAN+rVV10 single point with density of states (16 atoms, 5×5×5 k-mesh, 10×10×10 k-mesh for the density of states): 46 s on 16 vCPUs (AMD EPYC)."]}}